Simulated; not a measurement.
{"formula": "SrCaMgSbAs", "space_group": "Cmc2_1", "property": "phonon spectrum", "method": {"name": "harmonic phonons by finite displacements in r²SCAN+rVV10", "program": "The DFT code for the forces and phonopy 4.13 for the interpolation, with our own scripts for the force constants and sums", "known_error": "In our tests of r²SCAN on insulators without moments, the highest optical frequency at Γ, without any longitudinal shift, was typically 1.3% from the measured one (91 crystals) and the entropy at 298 K 1.2% (62), with nine in ten within about 6 and 4%, but one soft polar mode was 30% too low."}, "notes": ["The force constants are from frozen waves at 6 distinct wavevectors, on a superlattice that is at least 8 Å across.", "The LO–TO splitting is from Born charges and ε∞ found by perturbation theory with r²SCAN.", "The optical frequencies at Γ are without the shift of the longitudinal modes.", "On a superlattice under 10 Å across the displacements may be off by 5% or more, since it has few of the long waves on which they rest.", "The sums over the modes are given whether or not the crystal survives to each temperature, and leave out anharmonicity and thermal expansion.", "An instability between the calculated wavevectors could be missed, as could a weak one to a uniform strain.", "The Debye temperature is that of a Debye spectrum with the same mean frequency, and can lie far from the usual one, which rests on the sound waves.", "The dispersion's lines are in the reciprocal axes of the conventional cell, and run from Γ up to the wave that doubles the primitive cell. A point with * is interpolated, which is least sure for the lowest branches, and can make a real mode imaginary. At ζ = 0 the longitudinal modes have their shift for that direction. On a superlattice under 10 Å across, a low mode with * can be off by half or more, as one was in our test of HfVGe.", "Wavevectors q are in the reciprocal axes of the conventional cell. After ≡ comes the shortest equivalent one.", "The values leave out spin–orbit coupling.", "The remaining notes are on the crystal's structure and ground state.", "The gap in r²SCAN+rVV10 is typically 20 to 30% too narrow, by our tests.", "With spin–orbit coupling a gap in r²SCAN+rVV10 is usually too narrow, so it needn't be nearer the real one than the gap without."], "values": {"has_imaginary_modes": false, "highest_frequency_cm-1": 293, "optical_frequencies_at_gamma_cm-1": [59, 82, 87, 90, 96, 103, 104, 105, 120, 123, 126, 130, 135, 138, 153, 164, 164, 174, 179, 181, 195, 206, 250, 267, 273, 274, 275], "highest_longitudinal_frequency_at_gamma_cm-1": 292, "frequencies_at_zone_boundary_cm-1": {"q = (0, 0, 1/2)": [37, 37, 58, 58, 59, 59, 95, 95, 101, 101, 119, 119, 122, 122, 134, 134, 146, 146, 166, 166, 173, 173, 196, 196, 241, 241, 273, 273, 277, 277], "q = (1, 0, 0) ≡ (0, 1, 0)": [38, 54, 54, 63, 68, 84, 87, 91, 94, 104, 108, 119, 123, 126, 129, 131, 148, 157, 164, 170, 174, 178, 187, 203, 210, 244, 272, 274, 276, 277], "q = (1, 0, 1/2) ≡ (0, 1, 1/2)": [39, 39, 72, 72, 84, 84, 85, 85, 91, 91, 113, 113, 129, 129, 129, 129, 150, 150, 164, 164, 172, 172, 196, 196, 234, 234, 273, 273, 279, 279], "q = (1/2, 1/2, 1/2)": [48, 48, 82, 82, 91, 91, 99, 99, 104, 104, 115, 115, 128, 128, 140, 140, 156, 156, 167, 167, 177, 177, 188, 188, 224, 224, 264, 264, 286, 286], "q = (1/2, 1/2, 0)": [68, 74, 80, 84, 88, 91, 98, 100, 103, 109, 110, 122, 122, 125, 139, 141, 148, 154, 162, 168, 174, 178, 190, 194, 218, 228, 253, 272, 275, 293]}, "dispersion_cm-1": {"(ζ, 0, 0)": {"ζ = 0": [0, 0, 0, 59, 82, 87, 90, 98, 103, 104, 105, 120, 123, 127, 130, 135, 138, 153, 164, 164, 174, 181, 195, 206, 208, 250, 267, 273, 275, 292], "ζ = 1/2*": [70, 72, 80, 82, 89, 92, 99, 100, 101, 109, 111, 121, 124, 124, 137, 141, 149, 154, 162, 168, 174, 178, 190, 194, 218, 228, 253, 271, 276, 293], "ζ = 1": [38, 54, 54, 63, 68, 84, 87, 91, 94, 104, 108, 119, 123, 126, 129, 131, 148, 157, 164, 170, 174, 178, 187, 203, 210, 244, 272, 274, 276, 277]}, "(0, ζ, 0)": {"ζ = 0": [0, 0, 0, 59, 82, 87, 90, 96, 103, 105, 105, 123, 126, 127, 130, 136, 138, 164, 164, 170, 177, 179, 181, 205, 206, 250, 273, 274, 275, 277], "ζ = 1/2*": [22, 30, 40, 66, 75, 80, 87, 95, 101, 106, 109, 120, 124, 129, 129, 131, 144, 160, 164, 170, 176, 179, 185, 204, 209, 247, 273, 274, 276, 277], "ζ = 1": [38, 54, 54, 63, 68, 84, 87, 91, 94, 104, 108, 119, 123, 126, 129, 131, 148, 157, 164, 170, 174, 178, 187, 203, 210, 244, 272, 274, 276, 277]}, "(0, 0, ζ)": {"ζ = 0": [0, 0, 0, 62, 82, 87, 91, 96, 104, 104, 105, 120, 123, 126, 131, 135, 143, 153, 164, 164, 174, 179, 195, 198, 229, 250, 267, 273, 274, 277], "ζ = 1/4*": [23, 32, 34, 59, 71, 76, 85, 97, 105, 107, 112, 122, 122, 125, 131, 134, 144, 151, 165, 167, 170, 178, 195, 197, 233, 248, 271, 273, 273, 278], "ζ = 1/2": [37, 37, 58, 58, 59, 59, 95, 95, 101, 101, 119, 119, 122, 122, 134, 134, 146, 146, 166, 166, 173, 173, 196, 196, 241, 241, 273, 273, 277, 277]}}, "density_of_states": {"bin_width_cm-1": 20, "percent_of_modes": [0, 2, 5, 8, 11, 14, 12, 8, 12, 7, 2, 4, 2, 8, 4]}, "mean_frequency_cm-1": 149, "mean_frequency_by_element_cm-1": {"Sr": 104, "Ca": 168, "Mg": 233, "Sb": 107, "As": 135}, "debye_temperature_of_the_mean_frequency_K": 286, "widest_gap_cm-1": 0, "zero_point_energy_meV_per_atom": 27.8, "vibrational_free_energy_meV_per_atom": {"50 K": 27, "100 K": 22, "200 K": 1, "298 K": -32, "600 K": -176, "1000 K": -426}, "vibrational_entropy_J_per_K_mol_atoms": {"50 K": 4.4, "100 K": 13.4, "200 K": 27.4, "298 K": 36.6, "600 K": 53.5, "1000 K": 66.2}, "isochoric_heat_capacity_J_per_K_mol_atoms": {"50 K": 8.7, "100 K": 17.1, "200 K": 22.4, "298 K": 23.7, "600 K": 24.6, "1000 K": 24.8}, "isochoric_specific_heat_at_298_K_J_per_g_K": 0.34, "mean_on_site_force_constant_N_per_m": {"Sr": 63, "Ca": 72, "Mg": 83, "Sb": 92, "As": 93}, "rms_displacement_along_one_axis_at_298_K_Å": {"Sr": 0.115, "Ca": 0.107, "Mg": 0.104, "Sb": 0.094, "As": 0.105}, "rms_displacement_along_one_axis_at_0_K_Å": {"Sr": 0.047, "Ca": 0.054, "Mg": 0.059, "Sb": 0.039, "As": 0.045}, "rms_displacement_by_axis_at_298_K_Å": {"Sr": {"a": 0.101, "b": 0.105, "c": 0.136}, "Ca": {"a": 0.099, "b": 0.122, "c": 0.098}, "Mg": {"a": 0.097, "b": 0.101, "c": 0.114}, "Sb": {"a": 0.09, "b": 0.097, "c": 0.096}, "As": {"a": 0.084, "b": 0.1, "c": 0.125}}}, "structure": {"cell": {"a": 4.494, "b": 17.094, "c": 7.605}, "sites": [["Sr", "4a", 0, 0.2106, 0], ["Ca", "4a", 0, 0.0344, 0.3557], ["Mg", "4a", 0, 0.4036, 0.1879], ["Sb", "4a", 0, 0.4348, 0.5639], ["As", "4a", 0, 0.1676, 0.5975]], "relaxed_in": "r²SCAN+rVV10", "starting_structure": "a calculated one from the Open Quantum Materials Database"}, "ground_state": {"method": "r²SCAN+rVV10", "program": "dft", "energy_above_hull_meV_per_atom": 0, "magnetic_order": "none"}, "notes_on_the_results": {"notes": ["The zone's boundary is listed only where a wave doubles the cell. The softest mode there has 38% of its kinetic energy on Sr, 30% on Sb, 18% on As and 10% on Ca. Sr moves furthest.", "The spectrum has no gap wider than 6 cm⁻¹."]}, "run_times": {"this_property": ["r²SCAN+rVV10 single point (10 atoms, 80 k-points): 21 s on 4 vCPUs (AMD EPYC).", "r²SCAN+rVV10 single point, 80 runs: from 9 s (10 atoms, 80 k-points) to 27 s (20 atoms, 40 k-points) on 16 vCPUs (AMD EPYC), summing to 23 min.", "r²SCAN DFPT permittivity and Born charges with their ground state (10 atoms, 80 k-points, further k-points of its own for the field's response): 65 s on 16 vCPUs (AMD EPYC).", "phonopy, phonon spectrum and thermal properties from given force constants (10 atoms): 3 s on 4 vCPUs (AMD EPYC).", "phonopy, phonon density of states from given force constants (10 atoms): 3 s on 4 vCPUs (AMD EPYC).", "phonopy, phonon dispersion from given force constants (10 atoms): 2 s on 4 vCPUs (AMD EPYC).", "Together these used 6.4 vCPU-hours."]}}